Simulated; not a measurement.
{"formula": "MnPtAsO6", "space_group": "C2/c", "property": "magnetocrystalline anisotropy and orbital moments", "method": {"name": "r²SCAN with spin–orbit coupling, by second variation with a local stand-in for r²SCAN's exchange–correlation kernel in the spins' response", "program": "dft", "known_error": "On 20 ferromagnetic metals in our tests, given their measured structures and orders, it had the measured easy direction for 15 and the anisotropy constant within a factor of two for 10, but another order can reverse its sign."}, "notes": ["These values belong to the calculated collinear order, which may well not be the real one, and another order would have others.", "The finest k-mesh has 2,048 points, with 109 empty bands and a smearing of 0.1 eV.", "The remaining notes are on the crystal's structure and ground state.", "r²SCAN+U can choose the wrong magnetic order, or give one to a crystal that really has none.", "With a U, an order of the d orbitals can distort a crystal far more than it really does."], "caution": "The crystal's structure or ground state is in some doubt; see the notes after the results.", "structure": {"cell": {"a": 5.048, "b": 8.452, "c": 8.714, "beta": 93.64}, "sites": [["Mn", "4a", 0, 0, 0], ["Pt", "4e", 0, 0.3307, 0.25], ["As", "4e", 0, 0.6634, 0.25], ["O", "8f", 0.139, 0.49, 0.6341], ["O", "8f", 0.1492, 0.1805, 0.6327], ["O", "8f", 0.1826, 0.1673, 0.1284]], "relaxed_in": "r²SCAN+U (U = 1.7 eV on Mn)", "starting_structure": "a calculated one from the Alexandria database"}, "values": {"anisotropy_constant_MJ_per_m3": null}, "ground_state": {"method": "r²SCAN+U", "program": "dft", "energy_above_hull_meV_per_atom": 50, "magnetic_order": "ferromagnetic", "kind_of_order_is_decided_in_this_method": false}, "notes_on_the_results": {"notes": ["None of the figures below is given as a value, since it is an oxide or a halide that comes out as a metal, which is often false and then spoils the anisotropy.", "Spin–orbit coupling is added to the collinear state by second variation. In r²SCAN the spin moments within atomic spheres are Mn 3.46 μB. This calculation leaves out the U, so its moments and gap differ from the ground state's. The net spin moment gives μ₀M = 0.50 T.", "The easiest direction comes out as [−0.83 0 1]. Spins along b cost 0.55 meV per magnetic atom more, and along [1 0 0.31], the hardest, 0.61. The barrier between the first two is K = 0.96 MJ/m³.", "Orbital moments within atomic spheres, in second variation, with the spins along [−0.83 0 1] and then along b, and positive where parallel to the atom's spin: Mn −0.012 and 0.000 μB.", "The remaining notes are on the crystal's structure and ground state.", "The crystal's relaxation began in space group P-31c with 18 atoms in the primitive cell, and didn't keep that symmetry.", "The gap depends on the magnetic order: on the k-points of the final runs in r²SCAN+U, an order with opposed spins at +10.1 meV per Mn has a gap of about 0.3 eV, where the given order has none.", "The crystal comes out as a metal with its U, which suits insulators: a U favours moments, and an order of charges or orbitals that would open a gap can be missed."]}, "run_times": {"this_property": ["r²SCAN single point with force-theorem magnetic anisotropy, 2 runs (18 atoms, 256 k-points, spin-polarised): 59 s and 3.7 min (2,048-point k-mesh for the non-self-consistent bands) on 16 vCPUs (AMD EPYC).", "pymatgen, Ewald sums of magnetic dipoles: 1 s on 4 vCPUs (Intel Xeon).", "Together these used 76 vCPU-minutes."]}}